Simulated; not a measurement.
{"formula": "HgIn4P4S", "space_group": "R3m", "property": "point defect", "of": {"defect": "P on S's site"}, "method": {"name": "DD-RSH-CAM supercell at one k-point, with the atoms held where r²SCAN+rVV10 left them after a search in PBEsol, and corrected for its size", "program": "VASP 6.6.1, with our DFT code for the band gap and the permittivities, and pydefect 0.10.1 for the correction"}, "notes": ["Charges from +1 to −1 were calculated, in a supercell of 70 atoms whose images lie 11.0 Å apart. There, at one mean-value k-point, away from Γ, VASP relaxed ten defect structures with PBEsol, and then, with r²SCAN+rVV10, the best at each charge that the defect held. A relaxation stops, often at its first step in the second functional, once it is predicted to gain under 4 meV more in the first or 8 meV in the second, and that gain is counted. One that runs out of steps may have up to 50 meV left. The size correction (after Kumagai and Oba) uses a static permittivity of 13.1 to 15.1 by axis.", "Only the nearest neighbours are listed, so longer bonds may be left out.", "The remaining notes are on the crystal's structure and ground state.", "Without spin–orbit coupling, a narrow gap in r²SCAN+rVV10 of a compound of Sb, Te, Hg or Tl can be too wide as well as too narrow."], "values": {"host_band_gap_eV": 1.24, "stable_charges": [1, -1], "transition_levels": [{"charges": "+1/-1", "above_valence_band_eV": 0.32, "below_conduction_band_eV": 0.92}]}, "structure": {"cell": {"a": 4.158, "c": 51.099}, "sites": [["Hg", "3a", 0, 0, 0], ["In", "3a", 0, 0, 0.1974], ["In", "3a", 0, 0, 0.3976], ["In", "3a", 0, 0, 0.5969], ["In", "3a", 0, 0, 0.7975], ["P", "3a", 0, 0, 0.0481], ["P", "3a", 0, 0, 0.2474], ["P", "3a", 0, 0, 0.4477], ["P", "3a", 0, 0, 0.8475], ["S", "3a", 0, 0, 0.6455]], "relaxed_in": "r²SCAN+rVV10", "starting_structure": "a calculated one, made by putting other elements into a structure from the Materials Project or the Crystallography Open Database and relaxing it with the learned potential PET-OMat"}, "ground_state": {"method": "r²SCAN+rVV10", "program": "our DFT code", "energy_above_hull_meV_per_atom": 26, "magnetic_order": "none"}, "notes_on_the_results": {"notes": ["VASP then ran DD-RSH-CAM on two of the defect's structures and on the perfect cell, with the atoms held. Those are the states that were stable in r²SCAN or might become so, and the hybrid hasn't tested any other charge. The valence-band top is the perfect cell's highest level, moved by r²SCAN's step from its k-point to the true top, and the gap of 1.2 eV is DD-RSH-CAM's by our DFT code. These values leave out spin–orbit coupling, which narrows the ground state's gap by 0.04 eV. DD-RSH-CAM's share of exact exchange falls from 100% at short range to 11% at long range, which is the inverse of the crystal's electronic permittivity, and is half way between at 0.4 Å.", "As the Fermi level rises through the gap, the defect's charge goes from +1 to −1. (+1/−1) lies 0.32 eV above the valence-band top and 0.92 eV below the conduction-band bottom. It takes more than one electron at once (negative U), and there the charge 0 lies 0.28 eV higher by a hydrogen-like estimate.", "Counting from the valence-band top, the study from r²SCAN+rVV10's energies, in HSE06's gap of 1.2 eV, has (+1/−1) at 0.16 eV. That puts (+1/−1) 1.01 eV below HSE06's conduction-band bottom.", "At a charge of −1, it has 3 Hg at 2.46 Å and 1 In at 2.47 Å, where S had 1 In at 2.48 Å and 3 Hg at 2.63 Å. At a charge of +1, it has 1 S at 2.18 Å, 2 Hg at 2.49 to 2.55 Å and 1 In at 2.56 Å, where S had 1 In at 2.48 Å and 3 Hg at 2.63 Å (of which 1 Hg is now 3.99 Å away), and lies 1.0 Å off the site, and one S atom has moved 1.0 Å towards the defect's site."], "on_the_method": {"known_error": "This sort of defect wasn't checked systematically, but donors' levels deeper than 0.1 eV were 0.4 eV from measured ones on average, and anion vacancies' 0.2 eV."}}, "run_times": {"this_property": ["Our DFT code, r²SCAN DFPT permittivity and Born charges with their ground state (10 atoms, 196 k-points, further k-points of its own for the field's response): 1.8 min on 16 vCPUs (AMD EPYC).", "Our DFT code, RPA@r²SCAN dielectric matrix at one q-point with its ground state (10 atoms, 4 k-points, 1,064 empty bands, 150 eV screening cutoff): 19 s on 16 vCPUs (AMD EPYC).", "Our DFT code, DD-RSH-CAM single point (10 atoms, 100 k-points): 35 min on 16 vCPUs (AMD EPYC).", "Our DFT code, DD-RSH-CAM's screened stand-in single point with band energies (10 atoms, 100 k-points, bands at 1 k-point): 37 min on 16 vCPUs (AMD EPYC).", "Our DFT code, r²SCAN single point, 2 runs (10 atoms): 12 s (49 k-points) and 19 s (196 k-points) on 4 vCPUs (AMD EPYC).", "Our DFT code, r²SCAN single point with band energies, 2 runs (10 atoms, 121 k-points): 11 s (bands at 3 k-points) and 28 s (bands at 72 k-points) on 4 vCPUs (AMD EPYC).", "Our DFT code, HSE06 single point with band energies (10 atoms, 100 k-points, bands at 1 k-point): 29 min on 16 vCPUs (AMD EPYC).", "Our DFT code, r²SCAN single point with band energies (10 atoms, 100 k-points, bands at 4 k-points): 9 s on 4 vCPUs (AMD EPYC).", "Our DFT code, r²SCAN DFPT Γ-point phonons, permittivity and Born charges with their ground state (10 atoms, 121 k-points, 800-point k-mesh for the density and further k-points of its own for the field's response): 1.8 min on 16 vCPUs (AMD EPYC).", "pydefect, finite-size charge corrections, 11 runs: 2 to 4 s each on 4 vCPUs, summing to 33 s.", "Its runs, timed or not, include those on the perfect crystal, and the semilocal search for the defect's structures."]}}